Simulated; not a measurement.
{"material": "amorphous SiO₂/largely crystalline HfO₂ with an oxide layer of 75% Ti and 25% Li", "family": "dipole layers between amorphous silica and largely crystalline hafnia", "design": {"dopant": "Li", "codopant": "Ti", "share": 75}, "added_cations_1e14_per_cm2": {"Li": 1.81, "Ti": 5.44}, "method": "Learned potentials made this structure. NEP89 quenched the two films, and PET-MAD relaxed them, and then, with every mass set to 25 u, melted the middle of the stack at 5000 K, held it at 3200 K for 4.5 ps, cooled it to 1400 K in 9 ps and then to 100 K, and relaxed it. r²SCAN at 500 eV (PAW, Γ point, dipole correction) then relaxed it for up to 12 steps, towards 0.12 eV/Å. Atoms tagged 0 stayed where the potentials put them, and those tagged 2 moved as one body. The undoped stacks' and crystalline oxides' values were calculated beforehand in the DFT code, with the same PAW files. A threshold shift is the vacuum step of a blank, which is the same stack with a layer of HfO₂, less this stack's.", "check_against_measurements": "This method missed its check: for six elements, differences between mean shifts were 0.32 V off, where 0.25 was allowed and predicting no change gives 0.44. That supports a large change's direction, and not its size. The other quantities are unchecked. No measured shift was compared for Li. Measured with Ti alone, in other stacks: about +0.25 V for 1 nm of its oxide (Maeng et al., Applied Physics Letters 96, 082905, 2010).", "limits": "There is no silicon channel, gate metal or fixed charge, and the layer was put at the interface by hand. The potentials have no explicit long-range electrostatics. PET-MAD's energies favour large dipoles more than r²SCAN's do, so it probably exaggerates differences between layers. The slab's free faces can set its gap. The melt's height is fixed by an assumed volume for each oxide, which the added thickness mostly repeats.", "note": "This is one small glass. Its step scatters from glass to glass by 0.6 to 1.2 V, depending on the layer, so only the mean of many is a prediction. A state's shares are as the DFT code divides it among the atoms, and another division would give other shares.", "zero_of_the_shifts": "The blank only adds HfO₂ to HfO₂, which should shift nothing, yet its vacuum step lies 0.26 ± 0.05 V from that of the stack with no layer, for an unknown cause. So the zero of these shifts is unsure by about that much, and those from the blank were mostly more negative than the measured ones.", "threshold_shift_of_all_cells_V": {"mean": -0.454, "standard_error": 0.077, "cells": 128, "mean_from_the_stack_with_no_layer": -0.189}, "r2SCAN": {"vacuum_step_hafnia_less_silica_eV": -0.852, "slab_gap_eV": 3.351, "highest_filled_state_shares": {"O": 0.95, "Si": 0.0, "Hf": 0.05, "Li": 0.0, "Ti": 0.0}, "lowest_empty_state_shares": {"O": 0.21, "Si": 0.0, "Hf": 0.04, "Li": 0.0, "Ti": 0.75}, "threshold_shift_V": -0.978, "largest_force_left_eV_per_angstrom": 0.099, "dopants": {"Li": {"effective_coordination_number": 3.87, "oxygen_bond_angstrom": 1.985, "share_of_its_oxygens_on_Si": 0.62, "share_of_its_oxygens_on_Hf": 0.25}, "Ti": {"effective_coordination_number": 4.72, "oxygen_bond_angstrom": 1.907, "share_of_its_oxygens_on_Si": 0.26, "share_of_its_oxygens_on_Hf": 0.74}}, "Si_O_Si_bridges": 43, "oxygens_on_one_Si": 10, "O_O_bonds": 0}, "structure_from_the_learned_potentials": {"cell_angstrom": [10.5, 10.5, 29.0], "elements": "O O Si O O Si O O O O Si Si O Si O O Si Si Si O Si O O O Si Si O O O O Si Si O O O O Si O O O O O Si O Si Si O Si O O O O Si O O O O O O O O Si O Si Si Si O O Si O O O O O Hf O O O O O O Hf Hf Hf Hf O Hf Hf O O O O O O O Hf O Hf O O O O O O Hf O Hf Hf O O Hf O Hf O O O O O Hf Hf Hf O O Hf O O O Hf O O O Hf Hf O O Hf O O O O Hf Hf O O Li Li Ti O O Ti O Ti Ti O O O Ti O O O O Ti O O O", "tags": "100111001101111001110010100101000110100000010100001100010110011111110101211221212111122111112222212112211222112221221111111122221112212212112222111111111111111111111", "positions_angstrom": [[8.335, 5.231, 12.11], [4.109, 6.675, 7.622], [1.584, 4.051, 8.146], [8.526, 7.689, 11.67], [6.151, 6.434, 11.386], [1.832, 4.099, 13.568], [2.352, 7.379, 5.869], [8.678, 5.124, 7.762], [2.766, 9.521, 10.073], [8.835, 3.549, 9.888], [1.629, 8.667, 6.59], [7.476, 6.622, 12.313], [10.375, 0.869, 14.198], [1.705, 8.34, 9.802], [4.101, 0.824, 12.703], [1.655, 8.47, 8.216], [7.398, 9.168, 8.678], [0.274, 10.187, 13.213], [5.355, 0.07, 11.996], [5.724, 9.265, 12.851], [3.836, 0.393, 6.447], [2.869, 3.189, 7.678], [1.264, 7.861, 17.914], [0.127, 3.354, 7.981], [2.467, 5.379, 10.819], [7.943, 5.652, 6.398], [7.91, 9.407, 5.578], [0.181, 8.56, 10.331], [6.96, 10.434, 7.758], [2.239, 6.934, 10.386], [5.672, 6.67, 8.042], [6.789, 10.482, 6.138], [5.194, 10.15, 5.897], [5.088, 10.446, 10.378], [1.601, 0.137, 12.402], [5.534, 3.272, 6.804], [9.268, 8.919, 11.007], [0.074, 8.82, 6.102], [6.182, 8.06, 8.738], [6.534, 6.389, 6.711], [7.602, 4.289, 5.526], [2.514, 9.981, 6.195], [3.943, 3.288, 6.448], [2.929, 1.504, 10.498], [9.007, 8.393, 6.304], [2.673, 1.324, 12.13], [3.984, 0.674, 8.053], [2.973, 6.073, 6.616], [8.116, 2.613, 7.429], [3.692, 1.853, 5.693], [8.545, 2.638, 12.286], [1.711, 4.419, 9.744], [9.042, 3.619, 8.277], [3.614, 4.779, 5.794], [7.008, 1.477, 5.493], [4.035, 4.972, 10.8], [8.846, 6.849, 5.752], [6.474, 3.828, 10.95], [5.15, 5.47, 15.724], [8.65, 8.45, 7.903], [5.913, 5.393, 9.01], [3.672, 0.303, 9.645], [6.658, 1.01, 12.073], [8.07, 3.851, 11.312], [3.927, 4.425, 16.025], [5.606, 5.145, 10.58], [6.988, 7.108, 13.755], [0.049, 6.182, 16.111], [7.038, 2.917, 6.263], [8.121, 9.661, 10.053], [1.665, 5.462, 7.367], [2.802, 4.398, 14.877], [0.516, 5.994, 23.5], [6.773, 2.436, 19.537], [2.614, 4.296, 19.375], [8.157, 7.735, 21.492], [5.436, 0.74, 21.687], [7.685, 0.147, 14.416], [8.201, 2.483, 23.446], [3.971, 0.591, 17.842], [0.511, 2.494, 23.506], [5.324, 9.392, 17.847], [2.645, 0.681, 19.39], [0.098, 6.076, 18.252], [2.75, 7.767, 19.385], [0.509, 9.496, 23.507], [6.909, 4.234, 23.073], [7.885, 7.647, 19.328], [9.079, 0.949, 17.847], [6.474, 0.693, 17.72], [4.067, 9.46, 19.801], [4.125, 5.948, 19.801], [8.157, 4.232, 21.488], [8.201, 9.48, 23.452], [5.436, 4.239, 21.683], [1.659, 7.745, 23.078], [0.186, 0.742, 21.69], [0.077, 2.503, 18.277], [2.906, 7.751, 21.491], [8.428, 8.275, 15.316], [6.352, 4.213, 17.764], [8.156, 0.731, 21.494], [5.436, 7.742, 21.685], [9.331, 9.544, 19.787], [5.281, 2.253, 18.065], [0.184, 7.744, 21.691], [4.321, 2.49, 21.973], [6.907, 7.735, 23.076], [6.181, 3.277, 13.737], [3.65, 4.772, 17.61], [1.657, 0.744, 23.081], [8.206, 5.979, 23.447], [9.572, 2.489, 21.975], [6.695, 5.918, 19.624], [5.76, 2.488, 23.5], [2.952, 9.496, 23.451], [10.352, 9.682, 16.443], [9.286, 2.559, 19.852], [7.846, 4.208, 19.347], [9.212, 0.89, 15.782], [6.608, 3.994, 15.549], [1.61, 2.514, 19.663], [6.574, 7.356, 17.683], [7.834, 0.678, 19.354], [2.907, 4.242, 21.487], [2.957, 5.994, 23.442], [2.954, 2.497, 23.449], [9.574, 5.988, 21.974], [10.298, 2.618, 16.225], [6.769, 9.367, 19.362], [4.081, 2.584, 19.673], [9.57, 9.491, 21.978], [6.906, 0.734, 23.078], [4.138, 7.634, 17.902], [5.763, 5.988, 23.497], [4.324, 5.991, 21.969], [9.267, 5.974, 19.845], [0.186, 4.239, 21.689], [1.567, 6.044, 19.69], [1.534, 9.446, 19.741], [1.662, 4.242, 23.076], [4.32, 9.492, 21.976], [5.759, 9.487, 23.504], [2.907, 0.748, 21.494], [7.332, 6.801, 15.802], [8.323, 0.949, 11.178], [9.888, 4.453, 15.697], [9.165, 4.385, 17.801], [1.977, 5.183, 12.353], [6.743, 8.988, 14.396], [9.317, 7.768, 17.936], [7.33, 1.937, 13.53], [10.118, 8.083, 15.579], [2.213, 2.674, 12.882], [0.347, 8.733, 13.963], [7.821, 2.377, 15.427], [0.181, 9.416, 18.383], [5.721, 9.124, 15.836], [9.569, 10.119, 12.056], [1.134, 4.273, 17.93], [1.056, 0.66, 18.102], [5.323, 6.053, 18.235], [8.233, 5.091, 15.305], [4.714, 2.965, 16.163], [0.325, 4.223, 14.14]]}, "structure_after_r2SCAN": {"cell_angstrom": [10.5, 10.5, 29.0], "elements": "O O Si O O Si O O O O Si Si O Si O O Si Si Si O Si O O O Si Si O O O O Si Si O O O O Si O O O O O Si O Si Si O Si O O O O Si O O O O O O O O Si O Si Si Si O O Si O O O O O Hf O O O O O O Hf Hf Hf Hf O Hf Hf O O O O O O O Hf O Hf O O O O O O Hf O Hf Hf O O Hf O Hf O O O O O Hf Hf Hf O O Hf O O O Hf O O O Hf Hf O O Hf O O O O Hf Hf O O Li Li Ti O O Ti O Ti Ti O O O Ti O O O O Ti O O O", "tags": "100111001101111001110010100101000110100000010100001100010110011111110101211221212111122111112222212112211222112221221111111122221112212212112222111111111111111111111", "positions_angstrom": [[8.383, 5.262, 12.073], [4.109, 6.675, 7.622], [1.584, 4.051, 8.146], [8.527, 7.715, 11.614], [6.163, 6.419, 11.395], [1.935, 4.101, 13.506], [2.352, 7.379, 5.869], [8.678, 5.124, 7.762], [2.844, 9.484, 10.057], [8.858, 3.552, 9.878], [1.629, 8.667, 6.59], [7.508, 6.64, 12.28], [10.482, 0.886, 14.095], [1.759, 8.325, 9.793], [4.199, 0.824, 12.656], [1.655, 8.47, 8.216], [7.398, 9.168, 8.678], [0.376, 10.188, 13.132], [5.461, 0.099, 11.933], [5.872, 9.291, 12.757], [3.836, 0.393, 6.447], [2.869, 3.189, 7.678], [1.497, 7.892, 17.765], [0.127, 3.354, 7.981], [2.513, 5.366, 10.785], [7.943, 5.652, 6.398], [7.91, 9.407, 5.578], [0.236, 8.522, 10.336], [6.96, 10.434, 7.758], [2.314, 6.914, 10.333], [5.672, 6.67, 8.042], [6.789, 10.482, 6.138], [5.194, 10.15, 5.897], [5.159, 10.46, 10.326], [1.706, 0.124, 12.333], [5.534, 3.272, 6.804], [9.316, 8.923, 10.97], [0.074, 8.82, 6.102], [6.182, 8.06, 8.738], [6.534, 6.389, 6.711], [7.602, 4.289, 5.526], [2.514, 9.981, 6.195], [3.943, 3.288, 6.448], [2.987, 1.496, 10.463], [9.007, 8.393, 6.304], [2.767, 1.324, 12.093], [3.984, 0.674, 8.053], [2.973, 6.073, 6.616], [8.116, 2.613, 7.429], [3.692, 1.853, 5.693], [8.644, 2.668, 12.256], [1.724, 4.408, 9.739], [9.042, 3.619, 8.277], [3.614, 4.779, 5.794], [7.008, 1.477, 5.493], [4.066, 4.92, 10.777], [8.846, 6.849, 5.752], [6.521, 3.829, 10.942], [5.294, 5.518, 15.595], [8.65, 8.45, 7.903], [5.913, 5.393, 9.01], [3.72, 0.285, 9.632], [6.744, 1.065, 11.992], [8.114, 3.87, 11.3], [4.089, 4.453, 15.904], [5.633, 5.131, 10.577], [7.069, 7.126, 13.736], [0.231, 6.198, 15.98], [7.038, 2.917, 6.263], [8.17, 9.681, 10.024], [1.665, 5.462, 7.367], [2.928, 4.41, 14.789], [0.771, 6.029, 23.348], [7.0, 2.467, 19.389], [2.837, 4.32, 19.238], [8.411, 7.771, 21.339], [5.691, 0.775, 21.534], [7.777, 0.222, 14.374], [8.456, 2.519, 23.293], [4.21, 0.63, 17.71], [0.766, 2.53, 23.353], [5.542, 9.435, 17.749], [2.879, 0.717, 19.244], [0.336, 6.105, 18.111], [2.975, 7.792, 19.236], [0.764, 9.532, 23.354], [7.163, 4.27, 22.92], [8.129, 7.674, 19.177], [9.311, 0.98, 17.742], [6.714, 0.716, 17.578], [4.315, 9.489, 19.643], [4.365, 5.978, 19.659], [8.411, 4.268, 21.335], [8.456, 9.516, 23.299], [5.69, 4.275, 21.53], [1.913, 7.781, 22.925], [0.441, 0.777, 21.537], [0.312, 2.513, 18.146], [3.161, 7.786, 21.338], [8.572, 8.359, 15.214], [6.576, 4.241, 17.622], [8.411, 0.767, 21.341], [5.69, 7.778, 21.532], [9.576, 9.57, 19.638], [5.512, 2.279, 17.92], [0.439, 7.78, 21.538], [4.575, 2.526, 21.82], [7.162, 7.771, 22.924], [6.3, 3.323, 13.658], [3.85, 4.813, 17.489], [1.911, 0.78, 22.928], [8.46, 6.015, 23.294], [9.826, 2.524, 21.822], [6.928, 5.952, 19.479], [6.014, 2.523, 23.348], [3.207, 9.532, 23.298], [10.55, 9.729, 16.318], [9.518, 2.608, 19.709], [8.07, 4.238, 19.208], [9.356, 0.934, 15.688], [6.778, 4.084, 15.437], [1.841, 2.536, 19.532], [6.811, 7.39, 17.544], [8.057, 0.705, 19.229], [3.162, 4.278, 21.334], [3.212, 6.03, 23.289], [3.209, 2.533, 23.296], [9.828, 6.024, 21.822], [10.475, 2.632, 16.117], [7.013, 9.39, 19.23], [4.318, 2.615, 19.523], [9.824, 9.527, 21.825], [7.16, 0.77, 22.925], [4.374, 7.658, 17.772], [6.018, 6.024, 23.344], [4.579, 6.027, 21.816], [9.505, 6.015, 19.692], [0.44, 4.275, 21.536], [1.803, 6.079, 19.546], [1.779, 9.476, 19.602], [1.916, 4.278, 22.923], [4.574, 9.527, 21.823], [6.013, 9.523, 23.351], [3.162, 0.784, 21.341], [7.478, 6.878, 15.692], [8.422, 0.965, 11.132], [10.011, 4.476, 15.608], [9.373, 4.436, 17.66], [2.038, 5.203, 12.318], [6.876, 9.033, 14.313], [9.556, 7.804, 17.77], [7.428, 1.966, 13.475], [10.258, 8.109, 15.501], [2.312, 2.676, 12.831], [0.461, 8.738, 13.868], [8.006, 2.478, 15.333], [0.419, 9.447, 18.24], [5.848, 9.163, 15.727], [9.644, 10.127, 12.003], [1.346, 4.292, 17.805], [1.307, 0.686, 17.952], [5.545, 6.092, 18.098], [8.381, 5.193, 15.215], [4.888, 3.005, 16.041], [0.425, 4.207, 14.053]]}, "run_times": ["melt and quench of 2 cells with the learned potential PET-MAD, 64 runs (165 atoms): 2,270 to 5,485 s each on 4 vCPUs (AMD EPYC, Intel Xeon).", "r²SCAN relaxation, 128 runs (165 atoms): 124 to 843 s each on 16 vCPUs (AMD EPYC, Intel Xeon).", "HSE06 single point, 4 runs (165 atoms): 485 to 1,230 s each on 16 vCPUs (AMD EPYC, Intel Xeon)."]}